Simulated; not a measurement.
{"series": "Loss of a proton from Co(II) with 2 × L, at a net charge of +2", "what_changes": "the ligand L", "about": "These values are gathered from the members' own records, and the series may have further members that aren't given here. A pair of members is compared in the methods that have both. The methods disagree on it if two put it in opposite orders, each by more than any stated margin, and it's otherwise too close to tell if one is within that margin. Signs are counted likewise. A percentage is null where the mean size is within the margin. Agreement between methods doesn't show that they're right.", "quantities": [{"quantity": "pKa, with 12 outer waters", "methods_and_checks": ["Single points in def2-TZVPD and SMD water, with any CCSD(T) in a local approximation (DLPNO) and near its basis limit, on B3LYP-D4's structures and vibrations of the lowest forms that a learned potential proposed, at 25 °C. Any CCSD(T) has ωB97M-V's outer waters. All methods share their arrangements, which scatter by about 6 kJ/mol a solute, so small differences between members may be chance. Against 183 pKa values of complexes and oxoacids that were measured, or follow from measured constants, ωB97M-V's values with 12 outer waters were 1.6 powers of ten off on average (26% of their mean size), with a mean error of −0.3. The other methods' average misses were: PBE0-D3(BJ) 2.2, r²SCAN-D4 2.6, CCSD(T) 2.1 (on 81). Between like-charged cases that differ only in the ion or the ligand, the 1548 changes were off by 55% of their measured mean size, and 90% of the 1221 of a power of ten or more had the right sign. Within one oxidation state, the 563 changes were off by 80% of their measured mean size, and 85% of the 362 of a power of ten or more had the right sign. The check of ωB97M-V, whose marks were 2 powers of ten, 50% and 85%, was missed. "], "members": [{"member": "1,2,4-triazole", "note": "[Co(C₂H₃N₃)₂(H₂O)₄]²⁺ ⇌ [Co(C₂H₂N₃)(C₂H₃N₃)(H₂O)₄]⁺ + H⁺.", "ωB97M-V": 8.4, "PBE0-D3(BJ)": 6.6, "r²SCAN-D4": 5.9}, {"member": "ammonia", "note": "[Co(NH₃)₂(H₂O)₄]²⁺ ⇌ [Co(NH₃)₂(OH)(H₂O)₃]⁺ + H⁺.", "ωB97M-V": 9.2, "PBE0-D3(BJ)": 7.8, "r²SCAN-D4": 6.4}, {"member": "imidazole", "note": "[Co(C₃H₄N₂)₂(H₂O)₄]²⁺ ⇌ [Co(C₃H₄N₂)₂(OH)(H₂O)₂]⁺ + H₂O + H⁺.", "ωB97M-V": 10.7, "PBE0-D3(BJ)": 6.0, "r²SCAN-D4": 5.8}, {"member": "pyrazole", "note": "[Co(C₃H₄N₂)₂(H₂O)₄]²⁺ ⇌ [Co(C₃H₄N₂)₂(OH)(H₂O)₃]⁺ + H⁺.", "ωB97M-V": 10.5, "PBE0-D3(BJ)": 8.9, "r²SCAN-D4": 7.3}], "agreement": {"margin": 0.5, "all methods": {"on_each_member's_sign": {"agree": 4, "disagree": 0}, "on_each_pair's_order": {"agree": 2, "disagree": 2, "too_close_to_tell": 2}}, "PBE0-D3(BJ) against ωB97M-V": {"on_each_member's_sign": {"agree": 4, "disagree": 0}, "on_each_pair's_order": {"agree": 3, "disagree": 2, "too_close_to_tell": 1}, "mean_difference": -2.38, "mean_absolute_difference_as_percent_of_the_mean_size": 24.5, "mean_absolute_difference_in_changes_between_members_as_percent_of_their_mean_size": 123.2}, "r²SCAN-D4 against ωB97M-V": {"on_each_member's_sign": {"agree": 4, "disagree": 0}, "on_each_pair's_order": {"agree": 2, "disagree": 1, "too_close_to_tell": 3}, "mean_difference": -3.35, "mean_absolute_difference_as_percent_of_the_mean_size": 34.5, "mean_absolute_difference_in_changes_between_members_as_percent_of_their_mean_size": 92.7}}}, {"quantity": "pKa, with no outer waters", "methods_and_checks": ["Single points in def2-TZVPD and SMD water, with any CCSD(T) in a local approximation (DLPNO) and near its basis limit, on B3LYP-D4's structures and vibrations of the lowest forms that a learned potential proposed, at 25 °C. Each species' form was chosen by ωB97M-V, allowing for outer waters, and so needn't be its lowest without them, or in another method. Against 184 pKa values of complexes and oxoacids that were measured, or follow from measured constants, ωB97M-V's values with no outer waters were 3.7 powers of ten off on average (61% of their mean size), with a mean error of −1.6. The other methods' average misses were: PBE0-D3(BJ) 3.7, r²SCAN-D4 3.6, LC-ωPBE-D3(BJ) 3.8, CCSD(T) 4.3 (on 98). Between like-charged cases that differ only in the ion or the ligand, the 1583 changes were off by 91% of their measured mean size, and 87% of the 1256 of a power of ten or more had the right sign. Within one oxidation state, the 564 changes were off by 118% of their measured mean size, and 85% of the 363 of a power of ten or more had the right sign. The check of ωB97M-V, whose marks were 2 powers of ten, 50% and 85%, was missed. "], "members": [{"member": "1,2,4-triazole", "note": "[Co(C₂H₃N₃)₂(H₂O)₄]²⁺ ⇌ [Co(C₂H₂N₃)(C₂H₃N₃)(H₂O)₄]⁺ + H⁺.", "ωB97M-V": 4.9, "PBE0-D3(BJ)": 7.2, "r²SCAN-D4": 5.8, "LC-ωPBE-D3(BJ)": 8.4}, {"member": "ammonia", "note": "[Co(NH₃)₂(H₂O)₄]²⁺ ⇌ [Co(NH₃)₂(OH)(H₂O)₃]⁺ + H⁺.", "ωB97M-V": 9.5, "PBE0-D3(BJ)": 12.3, "r²SCAN-D4": 10.1, "LC-ωPBE-D3(BJ)": 12.3}, {"member": "imidazole", "note": "[Co(C₃H₄N₂)₂(H₂O)₄]²⁺ ⇌ [Co(C₃H₄N₂)₂(OH)(H₂O)₂]⁺ + H₂O + H⁺.", "ωB97M-V": 9.6, "PBE0-D3(BJ)": 11.2, "r²SCAN-D4": 9.4, "LC-ωPBE-D3(BJ)": 10.8}, {"member": "pyrazole", "note": "[Co(C₃H₄N₂)₂(H₂O)₄]²⁺ ⇌ [Co(C₃H₄N₂)₂(OH)(H₂O)₃]⁺ + H⁺.", "ωB97M-V": 8.9, "PBE0-D3(BJ)": 11.7, "r²SCAN-D4": 9.5, "LC-ωPBE-D3(BJ)": 11.9}], "agreement": {"margin": 0.5, "all methods": {"on_each_member's_sign": {"agree": 4, "disagree": 0}, "on_each_pair's_order": {"agree": 3, "disagree": 1, "too_close_to_tell": 2}}, "PBE0-D3(BJ) against ωB97M-V": {"on_each_member's_sign": {"agree": 4, "disagree": 0}, "on_each_pair's_order": {"agree": 4, "disagree": 0, "too_close_to_tell": 2}, "mean_difference": 2.38, "mean_absolute_difference_as_percent_of_the_mean_size": 28.9, "mean_absolute_difference_in_changes_between_members_as_percent_of_their_mean_size": 27.9}, "r²SCAN-D4 against ωB97M-V": {"on_each_member's_sign": {"agree": 4, "disagree": 0}, "on_each_pair's_order": {"agree": 4, "disagree": 0, "too_close_to_tell": 2}, "mean_difference": 0.475, "mean_absolute_difference_as_percent_of_the_mean_size": 7.0, "mean_absolute_difference_in_changes_between_members_as_percent_of_their_mean_size": 22.4}, "LC-ωPBE-D3(BJ) against ωB97M-V": {"on_each_member's_sign": {"agree": 4, "disagree": 0}, "on_each_pair's_order": {"agree": 3, "disagree": 1, "too_close_to_tell": 2}, "mean_difference": 2.63, "mean_absolute_difference_as_percent_of_the_mean_size": 31.9, "mean_absolute_difference_in_changes_between_members_as_percent_of_their_mean_size": 48.3}}}]}